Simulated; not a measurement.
{"formula": "Zr5Al3S", "space_group": "P6_3/mcm", "property": "electric field gradients and quadrupole couplings", "method": {"name": "r²SCAN", "program": "dft", "known_error": "In our tests on 74 crystals, none a known magnet or with a U, 83 quadrupole couplings lay typically 10% from the measured ones, but small ones can be far off, and in four salts with nearly degenerate d orbitals Fe's Mössbauer splittings were mostly 1.6 to 3 times too large."}, "notes": ["The gradients are for atoms at rest. Vzz is the tensor's principal value of largest size. A coupling is the size of eQVzz/h, for the isotope's tabulated quadrupole moment Q (Stone, IAEA, INDC(NDS)-0833, 2021). A site's number counts its element's sites in the structure's order.", "The gradients are those of the magnetic state, whose order, uneven filling of the orbitals or slight distortion can give a site a gradient or an asymmetry that the structure's symmetry forbids. Where it makes a site's atoms differ, the largest is given. An NQR line leaves out the hyperfine field of that order, which would split it."], "caution": "Some of these results are doubtful; see the notes after them.", "values": {"sites": {"Zr1": {"Vzz_1e21_V_per_m2": -3.91, "asymmetry": 0.0, "isotope": "91Zr", "quadrupole_coupling_size_MHz": 16.7, "highest_NQR_line_MHz": 5.0}, "Zr2": {"Vzz_1e21_V_per_m2": 3.86, "asymmetry": 0.81, "isotope": "91Zr", "quadrupole_coupling_size_MHz": 16.4, "highest_NQR_line_MHz": 4.48}, "Al": {"Vzz_1e21_V_per_m2": 1.6, "asymmetry": 0.25, "Vzz_axis": "along c", "isotope": "27Al", "quadrupole_coupling_size_MHz": 5.68, "highest_NQR_line_MHz": 1.68}, "S": {"Vzz_1e21_V_per_m2": -3.04, "asymmetry": 0.0, "isotope": "33S", "quadrupole_coupling_size_MHz": 5.1, "highest_NQR_line_MHz": 2.55}}}, "structure": {"cell": {"a": 8.302, "c": 5.976}, "sites": [["Zr", "4d", "1/3", "2/3", 0], ["Zr", "6g", 0.2519, 0, 0.25], ["Al", "6g", 0.6005, 0, 0.25], ["S", "2b", 0, 0, 0]], "relaxed_in": "r²SCAN", "starting_structure": "a guess, made by putting other elements into another crystal's structure, and relaxing or resizing it with learned potentials"}, "ground_state": {"method": "r²SCAN", "program": "dft", "energy_above_hull_meV_per_atom": 19, "magnetic_order": "ferromagnetic", "kind_of_order_is_decided_in_this_method": false}, "notes_on_the_results": {"notes": ["By Löwdin's projections, Al's p orbital along the axis of Vzz holds 0.81 electrons, and the two across it 0.88 each on average. These counts move charge from anions to cations, so they compare only between sites with like neighbours, and to about 0.03 electron. In our tests an imbalance of under 0.2 electron followed the gradient poorly.", "At Zr1, Zr2 and S, a coarser mesh of k-points may change the gradient by up to a quarter, or by 0.04 × 10²¹ V/m² where it is small.", "Where the asymmetry is near 1, Vzz's sign and axis say little.", "The remaining notes are on the crystal's structure and ground state.", "The magnetic order is undecided, since the lowest states are too close to rank with confidence. DFT often gives a metal weak moments that the real one lacks, so this one's may not be real."]}, "run_times": {"this_property": ["r²SCAN single point with electric field gradients, 2 runs (18 atoms, spin-polarised): 32 s (324 k-points) and 42 s (704 k-points) on 16 vCPUs (AMD EPYC).", "r²SCAN single point (18 atoms, 324 k-points, spin-polarised): 38 s on 16 vCPUs (AMD EPYC).", "Together these used 30 vCPU-minutes."]}}